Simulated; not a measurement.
{"formula": "Sc2MnGa3", "space_group": "Fmmm", "property": "electric field gradients and quadrupole couplings", "method": {"name": "r²SCAN", "program": "dft", "known_error": "In our tests on 74 crystals, none a known magnet or with a U, 83 quadrupole couplings lay typically 10% from the measured ones, but small ones can be far off, and in four salts with nearly degenerate d orbitals Fe's Mössbauer splittings were mostly 1.6 to 3 times too large."}, "notes": ["The gradients are for atoms at rest. Vzz is the tensor's principal value of largest size. A coupling is the size of eQVzz/h, for the isotope's tabulated quadrupole moment Q (Stone, IAEA, INDC(NDS)-0833, 2021). A site's number counts its element's sites in the structure's order.", "The gradients are those of the magnetic state, whose order, uneven filling of the orbitals or slight distortion can give a site a gradient or an asymmetry that the structure's symmetry forbids. Where it makes a site's atoms differ, the largest is given. An NQR line leaves out the hyperfine field of that order, which would split it.", "The remaining notes are on the crystal's structure and ground state.", "r²SCAN can give a metal moments that are too large, or that the real one lacks, and can choose the wrong order."], "caution": "Some of these results are doubtful; see the notes after them.", "values": {"sites": {"Sc1": {"Vzz_1e21_V_per_m2": -2.85, "asymmetry": 0.49, "isotope": "45Sc", "quadrupole_coupling_size_MHz": 15.2, "highest_NQR_line_MHz": 3.17}, "Sc2": {"Vzz_1e21_V_per_m2": -2.25, "asymmetry": 0.57, "isotope": "45Sc", "quadrupole_coupling_size_MHz": 11.9, "highest_NQR_line_MHz": 2.47}, "Mn": {"Vzz_1e21_V_per_m2": 7.3, "asymmetry": 0.03, "isotope": "55Mn", "quadrupole_coupling_size_MHz": 58.2, "highest_NQR_line_MHz": 17.5}, "Ga1": {"Vzz_1e21_V_per_m2": -5.76, "asymmetry": 0.68, "Vzz_axis": "along c (towards a neighbouring Mn)", "isotope": "69Ga", "quadrupole_coupling_size_MHz": 23.8, "highest_NQR_line_MHz": 12.8}, "Ga2": {"Vzz_1e21_V_per_m2": 7.47, "asymmetry": 0.91, "Vzz_axis": "along a", "isotope": "69Ga", "quadrupole_coupling_size_MHz": 30.9, "highest_NQR_line_MHz": 17.4}}}, "structure": {"cell": {"a": 6.345, "b": 8.772, "c": 15.125}, "sites": [["Sc", "8f", 0.25, 0.25, 0.25], ["Sc", "8g", 0.2494, 0, 0], ["Mn", "8i", 0, 0, 0.1674], ["Ga", "8i", 0, 0, 0.3333], ["Ga", "16m", 0, 0.2474, 0.0838]], "relaxed_in": "r²SCAN", "starting_structure": "a calculated one from the Alexandria database"}, "ground_state": {"method": "r²SCAN", "program": "dft", "energy_above_hull_meV_per_atom": 6, "magnetic_order": "antiferromagnetic"}, "notes_on_the_results": {"notes": ["By Löwdin's projections, Ga1's p orbital along the axis of Vzz holds 0.97 electrons, and the two across it 0.87 each on average; Ga2's p orbital along the axis of Vzz holds 0.74 electrons, and the two across it 0.89 each on average. These counts move charge from anions to cations, so they compare only between sites with like neighbours, and to about 0.03 electron. In our tests an imbalance of under 0.2 electron followed the gradient poorly.", "At Sc1, Sc2 and Mn, a coarser mesh of k-points may change the gradient by up to a quarter, or by 0.04 × 10²¹ V/m² where it is small.", "Where the asymmetry is near 1, Vzz's sign and axis say little."]}, "run_times": {"this_property": ["r²SCAN single point with electric field gradients, 2 runs (24 atoms, spin-polarised): 40 s (252 k-points) and 68 s (420 k-points) on 16 vCPUs (AMD EPYC).", "r²SCAN single point (24 atoms, 252 k-points, spin-polarised): 63 s on 16 vCPUs (AMD EPYC).", "Together these used 46 vCPU-minutes."]}}